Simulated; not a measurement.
{"formula": "CsZnFe2Cl8", "space_group": "C2/m", "property": "orbital make-up of the electronic states", "method": {"name": "r²SCAN+U+rVV10 (U = 2.5 eV on Fe), with Löwdin's projections of the states", "program": "our DFT code", "known_error": "In our tests on eleven compounds of Cr to Ni, VASP's U, which acts on other orbitals than our DFT code's, gave the d states 1 to 9 points more of the valence edge, in one made the lowest empty state another band's, and moved the d states' centre up by up to 0.4 eV and the anion's p down by up to 0.6 in the five where those were compared, while another choice of orbitals often changes a share by 10 to 60% of itself."}, "notes": ["Our DFT code projects the states on free atoms' orbitals, made orthogonal by Löwdin's method, and our own script averages over energy, so counts and shares are approximate.", "A shell's centre is the mean energy of the middle 80% of its filled states, over all its element's atoms, and its marks are the means around their 10% and 90% points. Its count includes its share of the bonds, so a formally empty shell has one too.", "In our tests against measurement (in arXiv:1505.05245 and arXiv:2007.11150), r²SCAN put the d states of Zn and Cd 1.6 to 3.2 eV too high.", "Energies are from the Fermi level, and states are counted down to −12 eV, or −17 for Cs 5p, Zn 3d and Cl 3p. A shell may have gaps between its marks, so its centre is a mean and needn't be a level. Weight in a distant band can pull a mark far out, and the centre too.", "The U lowers the filled states of the shell that it acts on and raises the empty ones, so these figures depend on its size.", "Densities of states are of both spins, and are converged to about 5%, except beside narrow peaks and in dips. Those at the Fermi level are averaged over about 0.1 eV, so beside a steep edge they take in its tail.", "The empty d shell of Cs isn't projected on, though those of Ca, Sr and Ba are. So the other atoms' figures take in part of that weight, and can read up to about a fifth higher than they would beside one of those three.", "The rest of the states lies in shells that aren't named, such as most elements' outer s, or in no orbital, as between the atoms. Most metals' empty p shells aren't projected on, so their neighbours' counts and shares take in part of that weight.", "These states are calculated without spin–orbit coupling, which would split Cs 5p.", "The remaining notes are on the crystal's structure and ground state.", "r²SCAN+U+rVV10 can choose the wrong magnetic order, or give one to a crystal that really has none."], "caution": "The crystal's structure or ground state is in some doubt; see the notes after the results.", "values": {"filled_shells": {"Cs 5p": {"electrons_per_atom": 6.0, "centre_eV": -7.41, "lower_mark_eV": -7.5, "upper_mark_eV": -7.1}, "Zn 3d": {"electrons_per_atom": 10.0, "centre_eV": -6.58, "lower_mark_eV": -6.9, "upper_mark_eV": -5.6}, "Fe 3d": {"electrons_per_atom": 6.0, "centre_eV": -5.5, "lower_mark_eV": -6.8, "upper_mark_eV": -1.5}, "Cl 3p": {"electrons_per_atom": 5.6, "centre_eV": -3.02, "lower_mark_eV": -5.3, "upper_mark_eV": -1.8}}, "states_at_the_fermi_level_per_eV_per_atom": 0.64, "mean_states_per_eV_per_atom_in_ranges_from_the_fermi_level": {"−1.5 to 0 eV": 0.087, "−0.3 to 0 eV": 0.29, "0 to 0.3 eV": 0.26, "0 to 1.5 eV": 0.053}, "shares_at_the_fermi_level_percent": {"Fe 3d": 77, "Cl 3p": 21, "the rest": 2}, "states_at_the_fermi_level_per_eV_per_atom_of_its_element": {"Zn 3d": 0.012, "Fe 3d": 2.94, "Cl 3p": 0.2}}, "structure": {"cell": {"a": 10.184, "b": 6.981, "c": 9.43, "beta": 101.82}, "sites": [["Cs", "2a", 0, 0, 0], ["Zn", "2c", 0, 0, 0.5], ["Fe", "4i", 0.3971, 0, 0.6995], ["Cl", "4i", 0.2356, 0, 0.494], ["Cl", "4i", 0.3267, 0, 0.9073], ["Cl", "8j", 0.0384, 0.2473, 0.6924]], "relaxed_in": "r²SCAN+U+rVV10 (U = 2.5 eV on Fe)", "starting_structure": "a calculated one from the Alexandria database"}, "ground_state": {"method": "r²SCAN+U+rVV10", "program": "our DFT code", "energy_above_hull_meV_per_atom": 101, "magnetic_order": "ferromagnetic", "kind_of_order_is_decided_in_this_method": false}, "notes_on_the_results": {"notes": ["Within 1.5 eV of the Fermi level the density of states, per eV and atom and averaged over about 0.1 eV, is highest (0.64) at the Fermi level. It stays above half of that from −0.13 to +0.13 eV. Unaveraged, it is under 0.002, as in a gap or a very light band, from about +0.17 to +1.47 eV.", "The remaining notes are on the crystal's structure and ground state.", "The magnetic order is undecided, since the lowest states are too close to rank with confidence.", "The electrons with a U may settle in several states, and this is the lowest that a search found in this cell.", "The ground state's Fermi level lies about 0.1 eV above a gap of about 1.2 eV, with 1 electron between them for every 12 atoms, and about 0.1 eV below a gap of about 1.4 eV, with 1 hole between them for every 12 atoms.", "The crystal comes out as a metal with its U, which suits insulators: a U favours moments, and an order of charges or orbitals that would open a gap can be missed."]}, "run_times": {"this_property": ["Our DFT code, r²SCAN+U+rVV10 single point with density of states (12 atoms, 144 k-points, 1,008-point k-mesh for the density of states, spin-polarised): 2.4 min on 16 vCPUs (Intel Xeon)."]}}